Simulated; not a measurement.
{"formula": "TbAu2In", "space_group": "Fm-3m", "property": "orbital make-up of the electronic states", "method": {"name": "r²SCAN, with Löwdin's projections of the states", "program": "our DFT code", "known_error": "In our tests on 61 crystals, our DFT code and VASP agreed within 0.05 eV on a centre and 1 point on a share nine times in ten, but another choice of orbitals often changes a share by 10 to 60% of itself, and typically moves a centre by 0.1 eV, or by 0.3 for an early metal's d and 0.7 for a metal's p."}, "notes": ["Our DFT code projects the states on free atoms' orbitals, made orthogonal by Löwdin's method, and our own script averages over energy, so counts and shares are approximate.", "A shell's centre is the mean energy of the middle 80% of its filled states, over all its element's atoms, and its marks are the means around their 10% and 90% points. Its count includes its share of the bonds, so a formally empty shell has one too.", "Energies are from the Fermi level, and states are counted down to −12 eV, or −17 for Tb 5d, In 5s and In 5p. A shell may have gaps between its marks, so its centre is a mean and needn't be a level. Weight in a distant band can pull a mark far out, and the centre too.", "Densities of states are of both spins, and are converged to about 5%, except beside narrow peaks and in dips. Those at the Fermi level are averaged over about 0.1 eV, so beside a steep edge they take in its tail.", "The rest of the states lies in shells that aren't named, such as most elements' outer s, or in no orbital, as between the atoms. Most metals' empty p shells aren't projected on, so their neighbours' counts and shares take in part of that weight.", "The d shell of Tb is wide enough to take in part of the neighbours' states, so its weight in the filled states and at the Fermi level can be too high.", "These states are calculated without spin–orbit coupling, which would split Au 5d and In 5p.", "The remaining notes are on the crystal's structure and ground state.", "Tb is calculated as trivalent, with its 4f electrons held in the core, so their moment and levels are left out. Its PAW file is pslibrary's, regenerated with an added f projector that was set by agreement with VASP.", "The ground state's values with spin–orbit coupling are our DFT code's without it, plus the changes that VASP finds in r²SCAN, since our DFT code can't add it with our PAW files that hold 4f electrons in the core."], "structure": {"cell": {"a": 6.953}, "sites": [["Tb", "4a", 0, 0, 0], ["Au", "8c", 0.25, 0.25, 0.25], ["In", "4b", 0.5, 0.5, 0.5]], "relaxed_in": "r²SCAN", "starting_structure": "a measured one from the Crystallography Open Database"}, "values": {"filled_shells": {"Tb 5d": {"electrons_per_atom": 2.3, "centre_eV": -2.99, "lower_mark_eV": -6.3, "upper_mark_eV": -0.3}, "Au 5d": {"electrons_per_atom": 9.6, "centre_eV": -4.83, "lower_mark_eV": -5.7, "upper_mark_eV": -3.7}, "In 5s": {"electrons_per_atom": 1.3, "centre_eV": -5.9, "lower_mark_eV": -8.2, "upper_mark_eV": -1.6}, "In 5p": {"electrons_per_atom": 2.4, "centre_eV": -3.08, "lower_mark_eV": -6.2, "upper_mark_eV": -0.4}}, "states_at_the_fermi_level_per_eV_per_atom": 0.38, "mean_states_per_eV_per_atom_in_ranges_from_the_fermi_level": {"−1.5 to 0 eV": 0.42, "−0.3 to 0 eV": 0.49, "0 to 0.3 eV": 0.31, "0 to 1.5 eV": 0.32}, "shares_at_the_fermi_level_percent": {"Tb 5d": 43, "In 5p": 30, "Au 5d": 11, "In 5s": 2, "the rest": 13}, "states_at_the_fermi_level_per_eV_per_atom_of_its_element": {"Tb 5d": 0.65, "Au 5d": 0.083, "In 5s": 0.033, "In 5p": 0.45}}, "ground_state": {"method": "r²SCAN", "program": "our DFT code", "energy_above_hull_meV_per_atom": 0, "magnetic_order_without_4f_moments": "none"}, "notes_on_the_results": {"notes": ["Within 1.5 eV of the Fermi level the density of states, per eV and atom and averaged over about 0.1 eV, is highest (0.54) at +1.30 eV. It stays above half of that from +0.93 to +1.48 eV. Within 1.5 eV of the Fermi level it is lowest (0.22) at the upper end of that range."]}, "run_times": {"this_property": ["Our DFT code, r²SCAN single point with density of states (4 atoms, 9×9×9 k-mesh, 16×16×16 k-mesh for the density of states): 12 s on 4 vCPUs (AMD EPYC)."]}}